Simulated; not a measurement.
{"formula": "BaInSn", "space_group": "P6_3/mmc", "property": "relaxed structure and formation energy", "method": {"name": "r²SCAN", "program": "dft", "known_error": "On alloys and other crystals with few anions or none in our tests, it missed measured formation enthalpies by 0.05 eV per atom and volumes by 1.5% on average. Its competing phases and elements may have used any of our builds. Put on one zero, their energies agreed within 0.13 meV per atom in nine of ten, but about one magnetic run in fifty ended in another state."}, "notes": ["A learned potential took the relaxation's first steps, and DFT finished it. No distortion of lower symmetry was looked for, except any that an order of spins or orbitals brings, so the crystal may be unstable against one.", "The values with spin–orbit coupling rest on a further run, with no atom moved. All the others leave it out.", "The hull is built from a list of measured and predicted phases of these elements, in the same method. Most of those were relaxed by a learned potential and then loosely by DFT, which in a few left the potential's cell as it was.", "The states at the Fermi level are averaged over about 0.1 eV.", "A label such as Ba1 counts that element's sites, in the structure's order.", "The formation energy is relative to bcc Ba, tetragonal In and grey Sn.", "Our list of phases has no other structure of this formula, so none was compared.", "r²SCAN puts grey tin, the reference for Sn, about 0.1 eV per atom too far below white tin, the metal (against the real difference in Mehl et al., arXiv:2010.07168). So a metal's formation energy can be about 0.1 eV too high for each Sn atom, as our fit to measured intermetallics also finds, with a wide scatter. That changes its energy above the hull only where elemental Sn is a competing phase."], "values": {"formation_energy_eV_per_atom": -0.702, "energy_above_hull_meV_per_atom": 0, "cohesive_energy_eV_per_atom": 3.27, "band_gap_eV": 0.0, "states_at_fermi_level_per_eV_per_atom": 0.21, "unenhanced_sommerfeld_coefficient_mJ_per_K2_per_mol_of_atoms": 0.51, "density_g_per_cm3": 5.87, "volume_Å3_per_atom": 34.99, "magnetic_order": "none", "formation_energy_with_spin_orbit_eV_per_atom": -0.706, "band_gap_with_spin_orbit_eV": 0.0, "states_at_fermi_level_with_spin_orbit_per_eV_per_atom": 0.22, "dimensions_of_bonding": 3, "is_polar": false, "nearest_neighbours_Å": {"In–Sn": 2.96, "Ba–In": 3.44, "Ba–Sn": 3.63}, "neighbours": {"Ba1": "6 Sn at 3.63 Å and 6 In at 4.19 Å", "Ba2": "6 In at 3.44 Å and 6 Sn at 3.96 Å", "In": "3 Sn at 2.96 Å, 6 Ba (3 at 3.44 and 3 at 4.19 Å) and 1 In at 3.87 Å", "Sn": "3 In at 2.96 Å and 6 Ba (3 at 3.63 and 3 at 3.96 Å)"}, "lowest_mixture_of_other_formulas": [{"formula": "BaIn2", "space_group": "Imma", "share_of_atoms": 0.5, "formation_energy_eV_per_atom": -0.655, "structure_is_from": "the Materials Project"}, {"formula": "BaSn2", "space_group": "P-3m1", "share_of_atoms": 0.5, "formation_energy_eV_per_atom": -0.696, "structure_is_from": "the Materials Project"}], "energy_above_that_mixture_meV_per_atom": -27}, "structure": {"cell": {"a": 4.917, "c": 20.05}, "sites": [["Ba", "2a", 0, 0, 0], ["Ba", "2b", 0, 0, 0.25], ["In", "4f", "1/3", "2/3", 0.1535], ["Sn", "4f", "1/3", "2/3", 0.6124]], "relaxed_in": "r²SCAN", "before_relaxation": {"source": "a calculated one from the Open Quantum Materials Database", "space_group": "P6_3/mmc", "cell": {"a": 4.964, "c": 19.819}, "sites": [["Ba", "2a", 0, 0, 0], ["Ba", "2b", 0, 0, 0.25], ["In", "4f", "1/3", "2/3", 0.154], ["Sn", "4f", "1/3", "2/3", 0.6116]]}}, "notes_on_the_results": {"notes": ["The relaxed crystal is itself among the listed phases, one from OQMD.", "No moments survive from a start with parallel spins.", "It has no gap, as the valence and conduction bands overlap, by at least 0.59 eV.", "With spin–orbit coupling it has no gap, as the valence and conduction bands overlap by at least 0.55 eV. Without it there is none, as they overlap by at least 0.59 eV. The two overlaps come from different k-points, so a change in them needn't all be the coupling's."]}, "run_times": {"relaxation_and_ground_state": ["The learned potential PET-MAD, first guess at the structure, which DFT may not use (12 atoms): 10 s on 4 vCPUs (AMD EPYC).", "r²SCAN single point, 4 runs (12 atoms): from 11 s (98 k-points, light settings) to 22 s (50 k-points, spin-polarised) on 4 vCPUs (AMD EPYC), summing to 69 s.", "r²SCAN relaxation (12 atoms, 128 k-points, 6 steps): 13 s on 16 vCPUs (AMD EPYC).", "r²SCAN single point with band energies, 2 runs (12 atoms, 128 k-points): 14 s (bands at 78 k-points) and 20 s (bands at 165 k-points) on 16 vCPUs (AMD EPYC).", "r²SCAN single point with band energies, 2 runs (12 atoms, 128 k-points): 17 s (bands at 8 k-points) and 18 s (bands at 12 k-points) on 4 vCPUs (AMD EPYC).", "r²SCAN single point with density of states (12 atoms, 72 k-points, 576-point k-mesh for the density of states): 13 s on 16 vCPUs (AMD EPYC).", "r²SCAN+SOC single point with density of states (12 atoms, 72 k-points, 576-point k-mesh for the density of states): 34 s on 16 vCPUs (AMD EPYC).", "r²SCAN+SOC single point with band energies (12 atoms, 72 k-points, bands at 9 k-points): 15 s on 16 vCPUs (AMD EPYC).", "Together these used 37 vCPU-minutes."]}}